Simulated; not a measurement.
{"formula": "MgIn4Ga", "space_group": "C2/m", "property": "Bader charges", "method": {"name": "r²SCAN, with Bader's analysis of the density", "program": "our DFT code", "known_error": "In our tests on over 100 crystals, our DFT code's and VASP's mean charges of an element differed by 0.01 e in the median, and by about 0.3 e at most, in perchlorates, where our DFT code's match a calculation with all the electrons."}, "notes": ["A Bader charge is not an oxidation state: in a salt it's usually smaller, and in an alloy it also counts how the atoms share the space.", "Our own script averages the atoms' charges, and gives any maximum of the density on a bond between two like atoms of a non-metal or metalloid to those atoms.", "Electrons between the atoms, as in an electride, count as an atom's unless the density has a maximum there."], "structure": {"cell": {"a": 5.579, "b": 9.893, "c": 5.456, "beta": 108.98}, "sites": [["Mg", "2a", 0, 0, 0], ["In", "4g", 0, 0.3371, 0], ["In", "4h", 0, 0.1622, 0.5], ["Ga", "2d", 0, 0.5, 0.5]], "relaxed_in": "r²SCAN", "starting_structure": "a calculated one from the Alexandria database"}, "values": {"mean_charges_e": {"Mg": 1.44, "In": -0.27, "Ga": -0.35}, "mean_basin_volumes_Å3": {"Mg": 8.4, "In": 27.5, "Ga": 24.1}}, "ground_state": {"method": "r²SCAN", "program": "our DFT code", "energy_above_hull_meV_per_atom": 78, "magnetic_order": "none"}, "run_times": {"this_property": ["Our DFT code, r²SCAN single point with Bader charges (6 atoms, 640 k-points): 26 s on 4 vCPUs (AMD EPYC)."]}}